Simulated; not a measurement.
{"formula": "Ca8IrIn2", "space_group": "C2/m", "property": "plasma frequency and Fermi velocity", "method": {"name": "r²SCAN", "program": "The DFT code and BoltzTraP2 26.3.1", "known_error": "In our tests on 28 metals, its plasma frequencies missed the measured ones by 13% in the median and were mostly too high, most of all in the magnets Fe and FeSn, at 1.7 and 2.6 times the measured."}, "notes": ["BoltzTraP2 interpolated the bands from 1352 irreducible k-points. The sums over the Fermi surface are at 300 K, without spin–orbit coupling. The plasma frequency is Drude's, unscreened. All electrons are taken to have one mean free path λ, which isn't calculated. Correlations that make electrons heavier are left out."], "values": {"plasma_frequency_eV": 2.0, "rms_fermi_velocity_1e5_m_per_s": 2.33, "resistivity_times_mean_free_path_1e-16_ohm_m2": 31.2, "lowest_plasma_frequency_eV": 1.75, "highest_plasma_frequency_eV": 2.13, "resistivity_times_mean_free_path_along_best_axis_1e-16_ohm_m2": 27.8, "resistivity_times_mean_free_path_along_worst_axis_1e-16_ohm_m2": 40.2}, "structure": {"cell": {"a": 18.532, "b": 5.435, "c": 7.21, "beta": 109.68}, "sites": [["Ca", "4i", 0.0946, 0, 0.4101], ["Ca", "4i", 0.1475, 0, 0.9459], ["Ca", "4i", 0.2922, 0, 0.7155], ["Ca", "4i", 0.4804, 0, 0.2046], ["Ir", "2a", 0, 0, 0], ["In", "4i", 0.3215, 0, 0.2991]], "relaxed_in": "r²SCAN", "starting_structure": "a calculated one from the Alexandria database"}, "ground_state": {"method": "r²SCAN", "program": "dft", "energy_above_hull_meV_per_atom": 41, "magnetic_order": "none"}, "notes_on_the_results": {"notes": ["The plasma frequency is 2.13 eV along b, 2.09 at 20° from [101] and 1.75 at 23° from c, with a root mean square of 2.00. On their own k-mesh, these sums have 0.87 states per eV and atom at the Fermi level.", "The resistivity times λ is 27.8 × 10⁻¹⁶ Ω m² at 17° from [101], 28.4 along b and 40.2 at 20° from c, with a harmonic mean of 31.2."]}, "run_times": {"this_property": ["r²SCAN single point with band energies, 7 runs (11 atoms, 144 k-points): from 12 s (bands at 70 k-points) to 52 s (bands at 1,352 k-points) on 16 vCPUs (AMD EPYC), summing to 3.7 min.", "BoltzTraP2, band interpolation and Boltzmann transport, 4 runs (11 atoms, 5 bands): from 2 s (524 irreducible k-points) to 7 s (1,352 irreducible k-points) on 4 vCPUs (AMD EPYC), summing to 15 s.", "Together these used 60 vCPU-minutes."]}}